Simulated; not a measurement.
{"formula": "KNa4GeAs3", "space_group": "Pnma", "property": "refractive index and optical absorption", "method": {"name": "r²SCAN+rVV10 by independent particles, moved to HSE06's gap, without excitons, local fields, phonons or spin–orbit coupling", "program": "dft", "known_error": "In our tests on 54 crystals with direct gaps over 1.2 eV, it missed the refractive index measured below the gap by 3% on average, while Abbe numbers were about a quarter too high, and absorption near the edge was often only half the measured."}, "notes": ["The onsets share the error of HSE06's gap. In our tests on 150 semiconductors to which it gave 1 to 4 eV, HSE06 missed the measured gap by 0.3 eV on average, and was up to about 1 eV too narrow in ionic ones.", "Coordinates of k are in the reciprocal axes of the conventional cell."], "caution": "The crystal's structure or ground state is in some doubt; see the notes after the results.", "values": {"refractive_index_at_long_wavelengths": 2.66, "electronic_permittivity": 7.09, "refractive_index_at_589_nm": 3.28, "refractive_index_at_589_nm_by_polarisation": {"along a": 3.49, "along b": 2.49, "along c": 3.76}, "birefringence_at_long_wavelengths": 0.652, "birefringence_at_589_nm": 1.264, "abbe_number": null, "onset_of_direct_absorption_at_1_per_μm_eV": 1.68, "onset_above_band_gap_eV": 0.59, "onset_of_direct_absorption_at_10_per_μm_eV": 1.98, "direct_absorption_at_589_nm_per_μm": 13, "efficiency_of_an_ideal_solar_cell_0.5_μm_thick_by_direct_absorption_percent": 18.3}, "structure": {"cell": {"a": 15.077, "b": 4.715, "c": 13.05}, "sites": [["K", "4c", 0.0164, 0.25, 0.1281], ["Na", "4c", 0.0631, 0.25, 0.4273], ["Na", "4c", 0.0796, 0.25, 0.69], ["Na", "4c", 0.2576, 0.25, 0.2641], ["Na", "4c", 0.2867, 0.25, 0.559], ["Ge", "4c", 0.2941, 0.25, 0.9152], ["As", "4c", 0.14, 0.25, 0.908], ["As", "4c", 0.3658, 0.25, 0.075], ["As", "4c", 0.3824, 0.25, 0.7674]], "relaxed_in": "r²SCAN+rVV10", "starting_structure": "a measured one from the Crystallography Open Database"}, "ground_state": {"method": "r²SCAN+rVV10", "program": "dft", "energy_above_hull_meV_per_atom": 0, "magnetic_order": "none"}, "notes_on_the_results": {"notes": ["Every transition is moved up by 0.39 eV, which makes the least direct gap 1.26 eV, as in HSE06. The band gap in HSE06 is 1.09 eV, and without phonons nothing is absorbed between the two.", "The transition across r²SCAN+rVV10's least direct gap, at a point near k = (0, 0.49, 0), is weak: its Kane energy 2|p|²/m is 0.02 eV, as a mean over polarisations (0.00 along a, 0.00 along b and 0.07 along c). Several states lie at each end, and the Kane energy is summed over those at one end. The first transition at that point whose mean Kane energy is 1 eV or more lies 0.61 eV higher.", "Direct absorption that is under 1 per μm, but can still matter in a thick piece, begins at the least direct gap of 1.26 eV.", "Some polarisation reaches 1 per μm at 1.62 eV, and at 2.10 eV all of them do, a spread of 0.48 eV. By axis, it is first reached at 1.62 eV along a, 2.10 eV along b and 1.68 eV along c.", "Up to 8 eV, the mean ε₂, smoothed by 0.1 eV, has peaks of 9.9 at 2.9 eV and 11 at 5.3 eV.", "Light of 589 nm lies above the direct gap, so the index there is the real part of a complex one, which we haven't tested and which can change fast with the wavelength. The mean index doesn't rise from 656 nm to 486, where it is 3.38 and 3.36, so it has no Abbe number.", "Sunlight (AM1.5G) offers 44.4 mA/cm² above the band gap of 1.09 eV, of which a film 500 nm thick on a mirror, with no reflection at its front, absorbs 25.4 by direct transitions. With only the radiative loss of a perfect absorber with that gap, a film's efficiency would be 18.3%.", "The remaining notes are on the crystal's structure and ground state.", "At its size, the gap in r²SCAN+rVV10 is typically 20 to 40% too narrow, by our tests, and can be under half the real one."]}, "run_times": {"this_property": ["HSE06 single point with band energies (36 atoms, 6 k-points, bands at 8 k-points): 76 s on 32 vCPUs (Intel Xeon).", "r²SCAN+rVV10 single point with independent-particle optics (36 atoms, 40 k-points, 20-point k-mesh for the optics, 375 bands, k·p interpolation between the k-points): 76 s on 16 vCPUs (Intel Xeon).", "r²SCAN+rVV10 single point with independent-particle optics (36 atoms, 40 k-points, 1 k-point for the optics, 54 empty bands): 42 s on 16 vCPUs (Intel Xeon).", "Together these used 72 vCPU-minutes."]}}